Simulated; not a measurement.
{"formula": "LiMoS2", "space_group": "P-1", "property": "dielectric response", "method": {"name": "r²SCAN perturbation theory, at 0 K", "program": "dft", "known_error": "In our tests against measurements, in r²SCAN, electronic permittivities over 5, in transition metals' compounds, were typically 16% too high (12 crystals), and static ones under 20 in those compounds were 13% off (10, mostly measured at room temperature)."}, "notes": ["In our tests on crystals that have gaps under 1.5 eV and no Pb or Bi, the electronic permittivity was up to 40% off.", "The indices and the reflectance, at normal incidence, hold well below the gap and above the vibrations, and the polarisability is by Clausius and Mossotti's relation. A single permittivity is a mean over directions, and the single index and the reflectance follow from the mean electronic permittivity. The principal indices are listed lowest first, and the birefringence is their spread.", "Tensors have x along a and y in the plane of a and b, and a Born tensor is that of the atom at its site's listed position, with a row for each direction of the field. An element's sites are numbered in the structure's order.", "The listed frequencies are harmonic, at Γ and transverse, with each degenerate set given once. Stability away from Γ wasn't calculated.", "The remaining notes are on the crystal's structure and ground state.", "The gap in r²SCAN is typically 20 to 30% too narrow, by our tests."], "caution": "Some of these results are doubtful; see the notes after them.", "structure": {"cell": {"a": 6.261, "b": 6.646, "c": 6.774, "alpha": 61.05, "beta": 89.86, "gamma": 89.76}, "sites": [["Li", "2i", 0.0093, 0.4816, 0.2904], ["Li", "2i", 0.0209, 0.9903, 0.2596], ["Mo", "2i", 0.4965, 0.942, 0.808], ["Mo", "2i", 0.4999, 0.508, 0.7911], ["S", "2i", 0.2272, 0.6558, 0.931], ["S", "2i", 0.2545, 0.1817, 0.8958], ["S", "2i", 0.2804, 0.1535, 0.4294], ["S", "2i", 0.3, 0.678, 0.4091]], "relaxed_in": "r²SCAN", "starting_structure": "a calculated one from the Materials Project"}, "values": {"static_permittivity": 15.3, "electronic_permittivity": 11.6, "ionic_permittivity": 3.68, "refractive_index": 3.4, "principal_refractive_indices": [2.633, 3.493, 3.954], "birefringence": 1.322, "reflectance_below_the_gap": 0.298, "electronic_polarisability_Å3_per_formula_unit": 11.5, "static_permittivity_tensor": [[12.3, 0, -1.1], [0, 18.2, -0.1], [-1.1, -0.1, 15.3]], "electronic_permittivity_tensor": [[6.95, -0.1, -0.3], [-0.1, 15.6, -0.1], [-0.3, -0.1, 12.2]], "born_charges_e": [{"site": "Li1", "mean": 1.37, "tensor": [[2.06, -0.01, 0.01], [-0.01, 1.04, -0.03], [-0.11, 0.03, 1.02]]}, {"site": "Li2", "mean": 1.38, "tensor": [[2.06, 0, 0], [0.02, 1.02, 0.01], [-0.12, -0.05, 1.05]]}, {"site": "Mo1", "mean": -0.06, "tensor": [[0.06, 0.12, 0], [-0.14, -0.76, -0.29], [0.14, -0.25, 0.52]]}, {"site": "Mo2", "mean": 0.74, "tensor": [[0.19, -0.03, -0.12], [0.05, 0.81, 0.02], [-0.24, 0.02, 1.23]]}, {"site": "S1", "mean": -0.51, "tensor": [[-1.06, 0.09, -0.05], [0.18, -0.25, 0.02], [-0.22, 0.03, -0.21]]}, {"site": "S2", "mean": -0.52, "tensor": [[-0.98, -0.12, -0.08], [-0.09, -0.23, 0.04], [-0.31, 0.11, -0.35]]}, {"site": "S3", "mean": -1.04, "tensor": [[-1.12, 0, 0.08], [0.16, -0.43, 0.4], [0.41, 0.09, -1.58]]}, {"site": "S4", "mean": -1.36, "tensor": [[-1.2, -0.05, 0.16], [-0.16, -1.19, -0.18], [0.44, 0.02, -1.68]]}], "infrared_active_frequencies_cm-1": [168, 180, 204, 218, 220, 239, 246, 254, 272, 275, 292, 311, 323, 326, 332, 346, 350, 363, 366, 408, 425], "permittivity_that_each_adds": [0.0, 0.01, 0.65, 0.11, 0.52, 0.08, 0.06, 0.05, 0.09, 0.08, 0.17, 0.14, 0.33, 0.9, 0.13, 0.03, 0.08, 0.13, 0.07, 0.0, 0.04], "other_optical_frequencies_cm-1": [161, 169, 173, 181, 215, 229, 243, 251, 253, 257, 265, 276, 281, 293, 308, 325, 330, 338, 344, 355, 359, 387, 403, 423], "highest_polar_longitudinal_frequency_cm-1": 445}, "ground_state": {"method": "r²SCAN", "program": "dft", "energy_above_hull_meV_per_atom": 12, "magnetic_order": "none"}, "notes_on_the_results": {"notes": ["The k-mesh may be coarse for the vibrations. It wasn't refined further, since a small error in their forces would change the static permittivity by under 4%.", "The least direct gap is only 1.19 eV in r²SCAN, whose gaps are usually too narrow, so the electronic permittivity and the figures that grow with it may be too large. In our tests r²SCAN's ε∞ was 7% above measurement in GaAs, but 29% in Cu₂O, whose band edge has d states.", "Of the 3.68 that the ions add to the mean permittivity, 0.90 comes from the vibration at 326 cm⁻¹ (kinetic energy 64% Li and 27% S), 0.65 from that at 204 cm⁻¹ (78% Li and 14% Mo) and 0.52 from that at 220 cm⁻¹ (85% Li and 12% Mo). The polar vibrations' mean frequency, weighted by what each adds and taken over inverse squares, is 263 cm⁻¹.", "The lowest optical vibration's kinetic energy is 64% Mo and 28% S, and the highest one's 69% S and 30% Mo.", "The structure's symmetry forbids piezoelectricity."]}, "run_times": {"this_property": ["r²SCAN DFPT Γ-point phonons, permittivity and Born charges with their ground state (16 atoms, 120 k-points, further k-points of its own for the field's response): 1.9 min on 16 vCPUs (AMD EPYC)."]}}